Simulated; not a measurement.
{"step": "HF* → F* + H*", "face": "Ni₂Al₃(10-11)", "about": "Part of a network of reactions for the thermal atomic layer deposition of Ni2Al3 on itself. The slab was cut from the crystal at rev-vdW-DF2's lattice (a = 4.023, c = 4.895 Å), and is 8.5 Å thick, with its lowest 56% of atoms held and Al outermost. In rev-vdW-DF2 it had the lowest surface energy of 27 endings of 9 low-index faces that aren't polar, each in its smallest cell, at chemical potentials midway between those of the film's equilibria with its two neighbouring solids. In rev-vdW-DF2's tests of this slab with Cl, CO and an adatom, a finer k-mesh than the energies' moved an energy of adsorption by up to 0.01 eV (0.9%), a wider cell (where the site was the same) by 0.01 eV (0.9%), and more held layers by 0.04 eV (2.9%), where the percentages are of those energies' mean size.", "method": "Plane-wave PAW DFT in our DFT code. rev-vdW-DF2 made the structures and vibrations, from starts that learned potentials proposed, and r²SCAN+rVV10, optB88-vdW and RPBE are single points on those structures. optB88-vdW is close kin to rev-vdW-DF2, so their agreement shows little, and RPBE has no dispersion, so it binds large fragments too weakly. A star marks what is adsorbed. Each fragment is alone in its cell on a clean face, where a film that grows is crowded and rough. Energies are electronic, with no zero-point energy unless they say so. The slab is Al60Ni30, with its lowest 50 atoms held, in a cell of 1.21 nm² by 25 Å, with a dipole correction. Its k-mesh is 2×2 shifted for structures and 3×3 for energies, which are extrapolated from a Gaussian smearing of 0.2 eV. Each energy had a search for lower electronic states. rev-vdW-DF2's also tested for a magnet, and the other methods have spin only where it found one. Wavenumbers are with the slab held still, so by the reduced mass the stretch of a bond to one of its atoms is too low, by up to about half where that atom is much the lighter. Reactants and products are each at their lowest found, and apart, from runs that aren't among those timed here. Free molecules and solids were relaxed in rev-vdW-DF2 too, in cells and meshes of their own, and each method has one cutoff for them and the slab. Atoms count as bonded within 1.22 times the sum of their covalent radii plus 0.1 Å, and hollows of different stacking aren't told apart.", "search": "The learned potential PET-MAD began 18 scans and 40 guesses with the bonds half made, and refined the lowest, which it also tried at 24 other places. Another learned potential climbed from 32 copies of the lowest tops. DFT tried 3 of the lowest paths, and a lower one may exist. Moves between sites and conformers are taken to be faster than the step. One calculator jumped between all these structures, which is the likely cause of any warning on its trajectory's energy.", "known_errors": ["Against 15 barriers of small molecules on Ru, Rh, Ir and NiAl, derived from measurements (three are those of functionals that match molecular beams, one of them RPBE), the mean absolute error was 0.41 eV (46% of the mean size) in rev-vdW-DF2, 0.50 (55%) in r²SCAN+rVV10, 0.35 (39%) in optB88-vdW and 0.16 (18%) in RPBE. On average rev-vdW-DF2 put the 7 from the gas 0.56 eV (77%) too low, the 5 splittings on the surface 0.29 eV (31%) too low and the 3 recombinations 0.28 eV (22%) too high. In rev-vdW-DF2, 29 differences between them of over 0.2 eV (0.87 on average) were 58% off, and 86% had the right sign. So rev-vdW-DF2 missed our pass mark (0.2 eV and 25%, with differences under 50% off and 85% right in sign). RPBE met it. Trends between faces are barely tested. No measured case had a halogen, a precursor or a large ligand, or was on Mo or a silicide.", "A random 162 steps were searched again on PET-MAD alone, about three times as hard and from another seed. In rev-vdW-DF2 its top was over 0.1 eV lower (about 14% of a typical barrier) in 24, and that much higher in 11. Only 10 of the lower ones were converged saddles that lead to the products, and those were at most 0.5 eV lower.", "As a test of the program alone, VASP made r²SCAN+rVV10 single points on the same structures for 1099 steps of smaller fragments without spin. Its barriers differed from our DFT code's by a mean 0.004 eV (0.6% of their mean size), and by at most 0.03."], "outcome": "The top is a saddle that was converged on DFT's forces, with a negative curvature along its mode. DFT relaxations from its two sides gave the structures before and after it. Those could stop at 0.05 eV/Å, so either may be a shelf and no true minimum.", "top_above_the_reactants_eV": {"rev-vdW-DF2": 0.06, "r²SCAN+rVV10": 0.05, "optB88-vdW": 0.06, "RPBE": 0.09, "range": "0.04 eV, of values near zero (0.01 eV without RPBE)"}, "top_above_the_free_molecule_eV": {"rev-vdW-DF2": -0.32, "r²SCAN+rVV10": -0.4, "optB88-vdW": -0.32, "RPBE": -0.05, "range": "0.35 eV, 128% of their mean size (0.08 eV without RPBE)", "signs": "agree"}, "reaction_energy_eV": {"rev-vdW-DF2": -2.16, "r²SCAN+rVV10": -2.26, "optB88-vdW": -2.31, "RPBE": -2.09, "range": "0.22 eV, 10% of their mean size (0.15 eV without RPBE)", "signs": "agree"}, "rates": {"about": "By transition-state theory, at kT/h over the highest in free energy of the top and the two sides, with no tunnelling, diffusion or count of equivalent paths. Where two fragments meet, a constant is per site, and is to be multiplied by both coverages. The adsorbate's atoms vibrate harmonically on a rigid slab, with imaginary modes and those under 50 cm⁻¹ raised to that, which understates the entropy of what is loosely bound.", "°C": [200, 300, 400], "forward": {"rev-vdW-DF2_zero_point_change_to_the_top_eV": -0.08, "rev-vdW-DF2_prefactor_over_the_top_at_300_°C_per_s": "1.5e+12", "log10_rate_constant_per_s": {"rev-vdW-DF2": [12.4, 12.4, 12.4], "r²SCAN+rVV10": [12.5, 12.4, 12.4], "optB88-vdW": [12.4, 12.4, 12.4], "RPBE": [12.1, 12.1, 12.1], "range": [0.4, 0.3, 0.3], "range_without_RPBE": [0.1, 0.0, 0.0]}}, "backward": {"rev-vdW-DF2_zero_point_change_to_the_top_eV": -0.03, "rev-vdW-DF2_prefactor_over_the_top_at_300_°C_per_s": "9.4e+12", "log10_rate_constant_per_s": {"rev-vdW-DF2": [-10.3, -6.2, -3.3], "r²SCAN+rVV10": [-11.4, -7.1, -4.1], "optB88-vdW": [-11.9, -7.5, -4.5], "RPBE": [-9.9, -5.9, -3.1], "range": [2.0, 1.6, 1.4], "range_without_RPBE": [1.6, 1.3, 1.2]}}, "from_the_gas": {"about": "Of an ideal gas that is trapped at every collision, and then either leaves or takes this step, on 15 sites a nm².", "collisions_per_site_and_s_at_10_Pa": [18000.0, 16000.0, 15000.0], "log10_chance_per_collision": {"rev-vdW-DF2": [0.0, 0.0, -0.1], "r²SCAN+rVV10": [0.0, 0.0, 0.0], "optB88-vdW": [0.0, 0.0, -0.1], "RPBE": [-1.1, -1.2, -1.3], "range": [1.1, 1.2, 1.3], "range_without_RPBE": [0.0, 0.0, 0.1]}}}, "in_rev-vdW-DF2": {"apart": {"HF*": "F to 1 Al", "F*": "F to 2 Al", "H*": "H to 1 Al"}, "along_the_path": {"before": {"eV_against_the_top_on_the_structures_mesh": -0.01, "parting_F1–H2_Å": 1.0, "bonded": "F to 1 Al"}, "top": {"eV_against_the_top_on_the_structures_mesh": 0.0, "parting_F1–H2_Å": 1.08, "bonded": "F to 1 Al"}, "after": {"eV_against_the_top_on_the_structures_mesh": -1.73, "parting_F1–H2_Å": 3.21, "bonded": "F to 1 Al; H to 2 Al"}}, "at_the_top": {"bonds_to_the_slab_Å": {"F1–Al(s)": [1.99]}, "own_bonds_Å": {"F1–H2": 1.08}, "bader_charge_e": -0.45, "bader_charges_e": {"F1": -0.83, "H2": 0.38}, "work_function_eV": {"clean": 3.87, "with_it": 3.92}, "largest_move_of_a_slab_atom_Å": 0.17, "wavenumbers_cm-1": "213i 116 157 397 679 1429", "structure_Å": "F1 0.00 0.00 1.94; H2 -0.52 -0.87 1.55; Al(s) 0.31 0.52 0.04"}}, "notes": ["No barrier was sought between the gas and its adsorbed state."], "run_times": ["a search for a fragment's poses with the learned potential PET-MAD (92 atoms): 142 s on 16 vCPUs (Intel Xeon).", "a search for a step's saddles with the learned potential PET-MAD (92 atoms): 2,246 s on 16 vCPUs (AMD EPYC).", "rev-vdW-DF2 search for a saddle and its ends in our DFT code, with the learned potential PET-MAD choosing the steps (92 atoms): 624 s on 16 vCPUs (AMD EPYC).", "rev-vdW-DF2 relaxation of a slab in our DFT code (90 atoms): 31 s on 16 vCPUs (AMD EPYC).", "rev-vdW-DF2 single point on a slab in our DFT code, with a search for lower electronic states, 3 runs (90 to 92 atoms): 43 to 650 s each on 16 vCPUs (AMD EPYC, Intel Xeon).", "r²SCAN+rVV10 single point on a slab in our DFT code, with a search for lower electronic states, 2 runs (90 to 92 atoms): 135 to 270 s each on 16 vCPUs (AMD EPYC, Intel Xeon).", "optB88-vdW single point on a slab in our DFT code, with a search for lower electronic states, 2 runs (90 to 92 atoms): 32 to 116 s each on 16 vCPUs (AMD EPYC, Intel Xeon).", "RPBE single point on a slab in our DFT code, with a search for lower electronic states, 2 runs (90 to 92 atoms): 42 to 70 s each on 16 vCPUs (AMD EPYC, Intel Xeon).", "searches for saddles and their ends with a learned potential, and not DFT (92 atoms): 15 s on one shared H100.", "rev-vdW-DF2 force constants of an adsorbate by finite differences in our DFT code (92 atoms): 283 s on 16 vCPUs (Intel Xeon)."]}